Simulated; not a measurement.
{"formula": "Mg2SiO4", "space_group": "Pnma", "property": "self-trapping of a carrier as a small polaron", "of": {"carrier": "electron"}, "method": {"name": "r²SCAN supercell at one k-point, searched from several distortions in PBEsol, with the carrier's self-interaction avoided by taking its energy from an orbital of the distorted, neutral cell and its forces from a run with a twentieth of it, and corrected for the cell's size", "program": "VASP 6.6.1, with our DFT code for the permittivities, and pydefect 0.10.1 for the correction", "known_error": "In 34 cases in oxides and halides, of which only three were free holes, it agreed with measurement on whether a carrier traps itself."}, "notes": ["A starting distortion around a single atom was calculated for Mg and Si, and for no other element.", "The remaining notes are on the crystal's structure and ground state.", "The gap in r²SCAN is typically 20 to 30% too narrow, by our tests."], "caution": "The crystal's structure or ground state is in some doubt; see the notes after the results.", "values": {"trapping_energy_eV": 0.0}, "structure": {"cell": {"a": 10.184, "b": 5.974, "c": 4.752}, "sites": [["Mg", "4a", 0, 0, 0], ["Mg", "4c", 0.2232, 0.25, 0.4913], ["Si", "4c", 0.4062, 0.25, 0.9259], ["O", "4c", 0.0535, 0.25, 0.7221], ["O", "4c", 0.4085, 0.25, 0.2659], ["O", "8d", 0.163, 0.5326, 0.2764]], "relaxed_in": "r²SCAN", "starting_structure": "a measured one from the Crystallography Open Database"}, "ground_state": {"method": "r²SCAN", "program": "our DFT code", "energy_above_hull_meV_per_atom": 0, "magnetic_order": "none"}, "notes_on_the_results": {"notes": ["The supercell has 112 atoms, and its images lie 11.2 Å apart. In that cell, at one mean-value k-point, away from Γ, VASP relaxed four starting distortions with PBEsol, in which none bound the electron, and then the likeliest of them with r²SCAN. In r²SCAN, at that k-point, the undistorted cell's lowest empty orbital is 67% on O, 22% on Mg and 11% on Si, counting only what lies within spheres about the atoms, which would miss much of it if it is s-like. The electron's level is the energy of the lowest empty orbital of the distorted, neutral cell.", "A localised electron is only metastable, and costs 0.21 eV more than a free one at the conduction-band bottom. So the trapping energy is given as 0. Its level lies 2.32 eV below that edge, and the distortion costs 2.53 eV.", "30% of its orbital is on one Si, with 50% in all on three O nearby. The Si's 4 bonds to O, of 1.62 to 1.66 Å, lengthen by between 0.07 and 0.12 Å. The Si moves 0.29 Å relative to those neighbours.", "These energies already include pydefect's correction for the cell's small size, mostly for the ions' polarisation beyond it. It lowers the electron's energy by 0.42 eV and deepens its level by 0.84 eV, but those parts depend on the supercell, and only the totals belong to the crystal. The correction uses a high-frequency permittivity of 2.7 to 2.8 by axis, and a static permittivity of 6.7 to 7.2 by axis.", "The remaining notes are on the crystal's structure and ground state.", "Only estimates put some other structures of this formula higher, so one may still be lower. They rest partly on a stored DFT result in ABINIT's r²SCAN, shifted by a fit to the scale of our DFT code's r²SCAN, and partly on structures that a learned potential relaxed, and DFT didn't."]}, "run_times": {"this_property": ["Our DFT code, r²SCAN single point (28 atoms, 36 k-points): 11 s on 4 vCPUs (AMD EPYC).", "Our DFT code, r²SCAN DFPT Γ-point phonons, permittivity and Born charges with their ground state (28 atoms, 36 k-points, further k-points of its own for the field's response): 73 s on 16 vCPUs (Intel Xeon).", "pydefect, finite-size charge corrections: 3 s on 4 vCPUs (AMD EPYC)."]}}